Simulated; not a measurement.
{"formula": "DyCuSn", "space_group": "P6_3mc", "property": "band gap", "method": {"name": "HSE06, without phonons or spin–orbit coupling", "program": "our DFT code", "known_error": "In our tests HSE06 closed several narrow gaps, of up to 0.3 eV, and an optical one of 0.75 eV. A zero can also be false where the real crystal has a lower symmetry."}, "notes": ["The remaining notes are on the crystal's structure and ground state.", "Dy is calculated as trivalent, with its 4f electrons held in the core, so their moment and levels are left out. Its PAW file is pslibrary's, regenerated with an added f projector that was set by agreement with VASP.", "The ground state's values with spin–orbit coupling are our DFT code's without it, plus the changes that VASP finds in r²SCAN, since our DFT code can't add it with our PAW files that hold 4f electrons in the core."], "structure": {"cell": {"a": 4.503, "c": 7.277}, "sites": [["Dy", "2a", 0, 0, 0], ["Cu", "2b", "1/3", "2/3", 0.1739], ["Sn", "2b", "1/3", "2/3", 0.7693]], "relaxed_in": "r²SCAN", "starting_structure": "a calculated one from the Materials Project"}, "values": {"band_gap_eV": 0.0}, "ground_state": {"method": "r²SCAN", "program": "our DFT code", "energy_above_hull_meV_per_atom": 0, "band_gap_eV": 0.0, "band_gap_with_spin_orbit_eV": 0.0, "magnetic_order_without_4f_moments": "none"}, "run_times": {"this_property": ["Our DFT code, HSE06 single point with band energies (6 atoms, 144 k-points, bands at 1 k-point): 41 s on 16 vCPUs (AMD EPYC)."]}}